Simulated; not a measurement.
{"formula": "Mg10Si3O14(OH)4", "space_group": "Pnnm", "property": "a first look at the mean thermal expansion and, from orthorhombic up, each axis's", "method": {"name": "quasi-harmonic phonons in a learned potential, starting from the crystal as relaxed in r²SCAN", "program": "the learned potential PET-OMat", "settings": {"potential": "PET-OMat"}, "run_in": "PET-OMat", "by_quantity": ["bulk modulus: PET-OMat, Reuss's bound at 300 K, on a structure that the potential relaxed and DFT didn't", "Grüneisen parameter: PET-OMat, quasi-harmonic to first order, on a structure that the potential relaxed and DFT didn't, at 300 K", "heat capacity: PET-OMat, quasi-harmonic to first order, at constant pressure, on a structure that the potential relaxed and DFT didn't, at 300 K", "linear thermal expansion: PET-OMat, quasi-harmonic to first order, on a structure that the potential relaxed and DFT didn't, at 300 K; a mean over directions", "mean linear thermal expansion: PET-OMat, quasi-harmonic to first order, on a structure that the potential relaxed and DFT didn't; a mean over directions"], "in_general": "The potential, not DFT, relaxes the crystal, whose phonons are calculated with it pulled and pushed. Grüneisen's relation gives the expansion, at the volume of 0 K. A potential's phonons can change erratically with strain. Which axis expands most is often wrong. The potential gives the forces and stresses. Our own scripts relax the crystal and take its compliance and force constants by finite differences, phonopy interpolates those, and the scripts sum over the modes.", "caveats": ["This first-order formula was chosen here over the full quasi-harmonic one because it matched measured expansions better, and this crystal may have been among those compared."]}, "caution": "Some of these results are doubtful; see the notes after them.", "structure": {"cell": {"a": 5.098, "b": 13.978, "c": 8.719}, "sites": [["Mg", "4e", 0, 0, 0.3417], ["Mg", "4f", 0, 0.5, 0.3215], ["Mg", "4g", 0.3316, 0.1738, 0], ["Mg", "8h", 0.1577, 0.8234, 0.176], ["H", "8h", 0.0783, 0.1914, 0.3976], ["Si", "2a", 0, 0, 0], ["Si", "4g", 0.0145, 0.3763, 0], ["O", "4g", 0.0076, 0.2586, 0], ["O", "4g", 0.2929, 0.5857, 0], ["O", "4g", 0.3043, 0.921, 0], ["O", "8h", 0.0182, 0.2475, 0.3413], ["O", "8h", 0.1447, 0.0733, 0.1452], ["O", "8h", 0.1682, 0.4135, 0.1565]], "relaxed_in": "r²SCAN", "starting_structure": "a published one from the Crystallography Open Database, whose coordinates are uncertain"}, "values": {"mean_linear_thermal_expansion_at_300_K_by_a_learned_potential_in_10⁻⁶/K": 10.7, "mean_linear_thermal_expansion_from_300_to_1000_K_by_a_learned_potential_in_10⁻⁶/K": 13.0, "mean_Grüneisen_parameter_at_300_K_by_a_learned_potential": 1.42, "thermal_pressure_coefficient_at_300_K_by_a_learned_potential_in_MPa/K": 4.17, "Reuss_bulk_modulus_at_300_K_by_a_learned_potential_in_GPa": "127.5 (and 135.8 at 0 K without vibrations)", "heat_capacity_at_constant_pressure_at_300_K_by_a_learned_potential_in_J/(K·mol_of_atoms)": 16.7, "thermal_expansion_along_a_at_300_K_by_a_learned_potential_in_10⁻⁶/K": 12.9, "thermal_expansion_along_b_at_300_K_by_a_learned_potential_in_10⁻⁶/K": 11.0, "thermal_expansion_along_c_at_300_K_by_a_learned_potential_in_10⁻⁶/K": 8.2}, "notes_on_the_results": {"notes": ["Thermal expansion, quasi-harmonic to first order, in the learned potential PET-OMat, which learned PBE. The potential itself relaxed the crystal, to 9.20 Å³ per atom, and every value here is for that structure, which DFT didn't relax. The phonons are on a dense mesh, with the crystal pulled and pushed a little. The axes are those of its cell in Pnnm, with a = 5.17, b = 14.12 and c = 8.84 Å. The values along them are very unsure: the length of our pulls alone can part two equivalent directions by 10 × 10⁻⁶/K, as it did when hcp Zr was treated as orthorhombic. It leaves out electrons, spins, defects, melting and other changes of phase, and any anharmonicity beyond the modes' shift with strain.", "At 300 K the mean linear coefficient is 10.7 × 10⁻⁶/K: 12.9 along a, 11.0 along b and 8.2 along c. The mean coefficient is 3.2 at 100 K, 8.2 at 200 K, 12.0 at 400 K, 12.7 at 500 K, 13.4 at 700 K and 13.8 at 1000 K, and averages 13.0 from 300 to 1000 K. The modes and the stiffness are kept as at 0 K, so a real crystal's coefficient usually rises further when hot.", "At 300 K the coefficient is the mean Grüneisen parameter, 1.42, times the heat capacity, 2.94 J/(K cm³), over three times the bulk modulus, 130.0 GPa by Reuss's bound, all at the volume that zero-point motion gives at 0 K. The first two multiply to the thermal pressure coefficient, by which the pressure rises at fixed volume: 4.17 MPa/K.", "The lowest third of the modes, at 236 cm⁻¹ on average and with 48% of their kinetic energy on Mg, have a Grüneisen parameter of 1.56, and add 5.3 × 10⁻⁶/K to the mean coefficient. For the middle third (411 cm⁻¹, 63% on O) those are 1.50 and 4.2, and for the highest (1045 cm⁻¹, 49% on O) 0.89 and 1.2.", "If the cell were held, the thermal pressure would grow by 4.42 along a, 4.21 along b and 3.85 along c, in MPa/K. The compliances that turn that into strain, at the volume of 0 K, are S₁₁ = 4.87, S₂₂ = 4.02, S₃₃ = 4.72, S₁₂ = −0.66, S₁₃ = −1.51 and S₂₃ = −0.79 per TPa.", "Zero-point motion changes the static crystal's volume by +1.16%, and warming to 300 K by a further +0.49%. That takes the bulk modulus from the static crystal's 135.8 GPa to 127.5. The heat capacity at 300 K is 16.5 J/(K·mol of atoms) at constant volume, and 16.7 at constant pressure."], "on_the_method": {"caveats": ["The phonons are on a dense mesh, with the crystal pulled and pushed a little. The axes are those of its cell in Pnnm, with a = 5.17, b = 14.12 and c = 8.84 Å. The values along them are very unsure: the length of our pulls alone can part two equivalent directions by 10 × 10⁻⁶/K, as it did when hcp Zr was treated as orthorhombic. It leaves out electrons, spins, defects, melting and other changes of phase, and any anharmonicity beyond the modes' shift with strain."]}}, "run_times": {"this_calculation": ["The learned potential PET-OMat, relaxation (70 atoms): 20 s on 4 vCPUs (AMD EPYC).", "The learned potential PET-OMat, relaxation, and quasi-harmonic phonons in supercells (70-atom unit cell): 34 min on 16 vCPUs (AMD EPYC).", "Together these used 9.1 vCPU-hours."]}}